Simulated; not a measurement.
{"material": "amorphous SiO₂/largely crystalline HfO₂ with an oxide layer of 50% Ga and 50% Sc, at 3.6×10¹⁴ cations/cm²", "family": "thinner and thicker dipole layers between amorphous silica and largely crystalline hafnia", "design": {"dopant": "Sc", "codopant": "Ga", "share": 50, "cations": 4}, "added_cations_1e14_per_cm2": {"Ga": 1.81, "Sc": 1.81}, "method": "Learned potentials made this structure. NEP89 quenched the two films, and PET-MAD relaxed them, and then, with every mass set to 25 u, melted the middle of the stack at 5000 K, held it at 3200 K for 4.5 ps, cooled it to 1400 K in 9 ps and then to 100 K, and relaxed it. r²SCAN at 500 eV (PAW, Γ point, dipole correction) then relaxed it for up to 12 steps, towards 0.12 eV/Å. Atoms tagged 0 stayed where the potentials put them, and those tagged 2 moved as one body. The undoped stacks' and crystalline oxides' values were calculated beforehand in the DFT code, with the same PAW files. A threshold shift is the vacuum step of a blank, which is the same stack with a layer of HfO₂, less this stack's. The blank's layer has as many cations as this one. What HSE06 adds to the blank is taken from a blank with eight. No cell was tested for whether bonds still join the silica to the hafnia.", "check_against_measurements": "At this dose the method failed its check. With La, Al and Y, mean shifts from the blank were 0.165 V off, where predicting no shift gives 0.166, though the three came out in the measured order. From the stack with no layer, which wasn't the check's zero, they were 0.05 V off. The measured values were interpolated or scaled from other doses, and the other elements and quantities are unchecked at this one. No measured shift was compared for Ga. Measured with Sc alone, in other stacks: −0.05 V for a whole film of its oxide, with fixed charge taken out (Adachi et al., ECS Transactions 11(4), 157, 2007).", "limits": "There is no silicon channel, gate metal or fixed charge, and the layer was put at the interface by hand. The potentials have no explicit long-range electrostatics. PET-MAD's energies favour large dipoles more than r²SCAN's do, so it probably exaggerates differences between layers. The slab's free faces can set its gap. The melt's height is fixed by an assumed volume for each oxide, which the added thickness mostly repeats.", "note": "This is one small glass. Its step scatters from glass to glass by 0.6 to 1.2 V, depending on the layer, so only the mean of many is a prediction. A state's shares are as the DFT code divides it among the atoms, and another division would give other shares.", "zero_of_the_shifts": "The blank only adds HfO₂ to HfO₂, which should shift nothing, yet its vacuum step lies 0.21 ± 0.05 V from that of the stack with no layer, for an unknown cause. So the zero of these shifts is unsure by about that much, and those from the blank were mostly more negative than the measured ones. This layer's mean shift is negative from the blank and positive from the stack with no layer, so the calculation doesn't show which way it moves a threshold.", "threshold_shift_of_all_cells_V": {"mean": -0.055, "standard_error": 0.077, "cells": 127, "mean_from_the_stack_with_no_layer": 0.153}, "r2SCAN": {"vacuum_step_hafnia_less_silica_eV": -0.977, "slab_gap_eV": 4.046, "highest_filled_state_shares": {"O": 0.95, "Si": 0.0, "Hf": 0.05, "Sc": 0.0, "Ga": 0.0}, "lowest_empty_state_shares": {"O": 0.34, "Si": 0.01, "Hf": 0.17, "Sc": 0.46, "Ga": 0.02}, "threshold_shift_V": -0.378, "largest_force_left_eV_per_angstrom": 0.088, "dopants": {"Ga": {"effective_coordination_number": 4.45, "oxygen_bond_angstrom": 1.887, "share_of_its_oxygens_on_Si": 0.2, "share_of_its_oxygens_on_Hf": 0.8}, "Sc": {"effective_coordination_number": 5.16, "oxygen_bond_angstrom": 2.073, "share_of_its_oxygens_on_Si": 0.22, "share_of_its_oxygens_on_Hf": 0.89}}, "Si_O_Si_bridges": 41, "oxygens_on_one_Si": 14, "O_O_bonds": 0}, "structure_from_the_learned_potentials": {"cell_angstrom": [10.5, 10.5, 28.0], "elements": "O O O O O O Si Si O Si Si O Si Si O O O Si O O O O O Si O Si O O O O O O Si O O Si Si Si O Si O O O O Si O O O Si O O Si Si Si O Si O O O Si O Si O O O Si O O O Si O O O Hf O Hf O O Hf O O O O O Hf Hf O O O O O O Hf O Hf O O O O Hf O O O O O O Hf Hf Hf Hf O O Hf O O O Hf Hf O O O Hf O O O Hf Hf Hf O Hf O O O Hf Hf O O Hf O O O O O Hf O Sc O Ga O O O Sc Ga O", "tags": "0100101101011100000011111000011001011101100101010000111000100011111111112112211222121222121121121111222111121211222221222121222221211211121121111111111111", "positions_angstrom": [[6.141, 8.973, 7.579], [10.02, 3.178, 12.361], [9.391, 1.949, 9.339], [10.166, 5.298, 6.533], [1.061, 8.114, 10.36], [6.963, 2.756, 8.692], [8.35, 3.198, 9.388], [9.722, 8.797, 14.145], [1.742, 6.793, 5.761], [4.84, 8.837, 10.713], [8.683, 5.002, 7.139], [8.758, 0.233, 11.355], [8.441, 3.117, 12.291], [3.367, 7.967, 13.495], [5.403, 3.307, 6.734], [3.148, 7.397, 7.938], [1.824, 9.548, 8.262], [3.17, 6.574, 6.533], [3.683, 3.306, 8.712], [4.172, 9.455, 9.329], [5.863, 10.013, 11.091], [6.573, 0.671, 14.642], [7.889, 4.334, 13.343], [3.177, 3.383, 10.244], [5.164, 7.313, 10.241], [0.199, 6.823, 6.284], [8.494, 9.266, 6.855], [4.538, 7.1, 5.805], [6.724, 8.22, 5.284], [3.58, 1.976, 10.994], [1.73, 2.084, 12.827], [7.877, 6.436, 6.918], [0.592, 8.653, 8.849], [1.57, 3.487, 10.556], [10.077, 9.801, 9.333], [9.025, 0.398, 9.802], [1.201, 8.833, 11.833], [7.164, 7.534, 14.178], [7.638, 0.006, 9.093], [6.268, 4.866, 12.976], [8.455, 8.152, 17.605], [3.407, 5.007, 6.785], [8.854, 4.558, 8.713], [1.888, 7.819, 12.909], [5.357, 8.448, 6.222], [5.262, 3.706, 13.384], [4.016, 9.436, 6.564], [3.508, 8.786, 14.953], [8.147, 7.855, 6.073], [7.968, 3.675, 6.454], [6.979, 1.038, 6.746], [7.304, 10.127, 7.567], [2.885, 1.12, 12.227], [5.138, 5.706, 10.234], [8.193, 0.142, 16.729], [4.506, 4.257, 7.701], [0.11, 7.644, 7.685], [5.345, 5.358, 8.614], [6.367, 6.107, 14.026], [3.329, 9.028, 8.013], [9.567, 7.525, 5.305], [6.842, 2.643, 7.082], [8.0, 3.645, 10.868], [8.74, 10.138, 14.16], [2.089, 10.232, 11.771], [8.111, 0.739, 15.211], [4.177, 8.514, 12.214], [8.779, 7.456, 14.32], [6.203, 5.363, 11.45], [1.095, 3.406, 12.126], [10.293, 8.949, 12.637], [0.125, 8.887, 15.452], [10.382, 3.587, 22.714], [3.26, 9.809, 16.808], [10.469, 7.769, 19.117], [10.38, 10.278, 21.189], [5.13, 9.159, 20.901], [3.518, 3.384, 15.477], [6.544, 4.106, 17.65], [5.13, 6.437, 20.702], [5.131, 3.908, 20.892], [6.878, 3.588, 22.712], [1.872, 3.234, 17.762], [8.63, 9.163, 20.896], [4.983, 2.16, 14.717], [6.88, 5.026, 21.182], [10.383, 6.394, 22.654], [10.378, 1.144, 22.666], [7.219, 5.39, 18.994], [1.629, 9.158, 20.897], [10.456, 5.037, 19.115], [3.127, 5.32, 19.047], [1.629, 7.685, 22.286], [3.329, 0.345, 18.852], [2.37, 4.8, 14.687], [8.631, 3.913, 20.9], [6.426, 7.97, 15.578], [2.713, 5.876, 16.522], [8.971, 2.1, 15.145], [7.162, 10.455, 12.48], [5.138, 1.187, 20.705], [8.63, 6.44, 20.699], [3.377, 8.834, 22.716], [7.016, 2.377, 18.563], [0.061, 6.245, 17.12], [2.003, 8.353, 17.67], [4.582, 7.001, 16.01], [1.63, 2.439, 22.291], [8.956, 6.467, 18.58], [5.13, 7.687, 22.289], [0.645, 4.167, 15.326], [6.715, 10.341, 18.946], [10.382, 5.024, 21.183], [3.381, 6.391, 22.658], [1.635, 6.435, 20.7], [10.378, 8.835, 22.713], [3.38, 10.272, 21.188], [0.059, 9.026, 17.466], [6.88, 6.394, 22.657], [6.881, 8.836, 22.715], [8.631, 1.192, 20.705], [1.356, 1.447, 18.556], [1.632, 3.906, 20.896], [5.215, 5.424, 16.912], [3.382, 3.585, 22.713], [3.381, 5.024, 21.183], [8.629, 7.69, 22.284], [5.132, 2.44, 22.287], [3.383, 1.143, 22.657], [5.199, 1.289, 18.585], [1.626, 1.186, 20.708], [4.721, 8.469, 17.397], [3.858, 4.807, 10.723], [6.88, 10.278, 21.19], [0.03, 4.12, 17.161], [10.333, 10.468, 18.978], [3.723, 6.475, 14.121], [8.631, 2.44, 22.291], [4.714, 0.755, 16.619], [10.032, 2.36, 18.102], [6.885, 1.145, 22.665], [1.444, 0.253, 16.953], [4.003, 0.969, 13.395], [1.586, 6.549, 18.539], [6.862, 8.534, 13.002], [6.795, 9.136, 17.262], [1.69, 4.702, 12.847], [3.442, 4.31, 17.493], [4.715, 3.158, 18.136], [7.493, 1.948, 12.741], [8.476, 4.556, 16.747], [8.54, 1.126, 18.622], [8.106, 3.681, 15.139], [6.451, 3.192, 15.765]]}, "structure_after_r2SCAN": {"cell_angstrom": [10.5, 10.5, 28.0], "elements": "O O O O O O Si Si O Si Si O Si Si O O O Si O O O O O Si O Si O O O O O O Si O O Si Si Si O Si O O O O Si O O O Si O O Si Si Si O Si O O O Si O Si O O O Si O O O Si O O O Hf O Hf O O Hf O O O O O Hf Hf O O O O O O Hf O Hf O O O O Hf O O O O O O Hf Hf Hf Hf O O Hf O O O Hf Hf O O O Hf O O O Hf Hf Hf O Hf O O O Hf Hf O O Hf O O O O O Hf O Sc O Ga O O O Sc Ga O", "tags": "0100101101011100000011111000011001011101100101010000111000100011111111112112211222121222121121121111222111121211222221222121222221211211121121111111111111", "positions_angstrom": [[6.141, 8.973, 7.579], [10.056, 3.198, 12.334], [9.391, 1.949, 9.339], [10.166, 5.298, 6.533], [1.089, 8.13, 10.349], [6.963, 2.756, 8.692], [8.352, 3.193, 9.384], [9.76, 8.868, 14.101], [1.742, 6.793, 5.761], [4.874, 8.865, 10.692], [8.683, 5.002, 7.139], [8.75, 0.259, 11.352], [8.477, 3.133, 12.285], [3.402, 8.055, 13.464], [5.403, 3.307, 6.734], [3.148, 7.397, 7.938], [1.824, 9.548, 8.262], [3.17, 6.574, 6.533], [3.683, 3.306, 8.712], [4.172, 9.455, 9.329], [5.902, 10.048, 11.038], [6.612, 0.708, 14.663], [7.942, 4.384, 13.294], [3.204, 3.401, 10.246], [5.179, 7.334, 10.238], [0.199, 6.823, 6.284], [8.494, 9.266, 6.855], [4.538, 7.1, 5.805], [6.724, 8.22, 5.284], [3.615, 2.0, 10.991], [1.775, 2.127, 12.83], [7.877, 6.436, 6.918], [0.592, 8.653, 8.849], [1.597, 3.501, 10.544], [10.077, 9.801, 9.333], [9.025, 0.399, 9.799], [1.233, 8.87, 11.81], [7.208, 7.585, 14.148], [7.638, 0.006, 9.093], [6.325, 4.916, 12.932], [8.494, 8.286, 17.53], [3.407, 5.007, 6.785], [8.854, 4.558, 8.713], [1.927, 7.858, 12.883], [5.357, 8.448, 6.222], [5.304, 3.771, 13.336], [4.016, 9.436, 6.564], [3.521, 8.898, 14.903], [8.147, 7.855, 6.073], [7.968, 3.675, 6.454], [6.979, 1.038, 6.746], [7.304, 10.127, 7.567], [2.923, 1.155, 12.224], [5.157, 5.728, 10.225], [8.307, 0.241, 16.678], [4.506, 4.257, 7.701], [0.11, 7.644, 7.685], [5.345, 5.358, 8.614], [6.441, 6.154, 13.98], [3.329, 9.028, 8.013], [9.567, 7.525, 5.305], [6.842, 2.643, 7.082], [7.998, 3.618, 10.862], [8.78, 10.208, 14.113], [2.107, 10.278, 11.761], [8.174, 0.825, 15.157], [4.206, 8.6, 12.188], [8.822, 7.529, 14.298], [6.26, 5.403, 11.403], [1.131, 3.438, 12.115], [10.319, 8.988, 12.59], [0.19, 8.982, 15.383], [10.42, 3.751, 22.636], [3.281, 9.958, 16.738], [10.508, 7.917, 19.044], [10.418, 10.442, 21.111], [5.169, 9.323, 20.823], [3.571, 3.483, 15.43], [6.589, 4.241, 17.585], [5.168, 6.601, 20.624], [5.169, 4.072, 20.814], [6.916, 3.752, 22.634], [1.913, 3.37, 17.704], [8.668, 9.327, 20.818], [5.027, 2.234, 14.696], [6.918, 5.19, 21.104], [10.421, 6.558, 22.576], [10.416, 1.308, 22.588], [7.27, 5.526, 18.916], [1.667, 9.322, 20.819], [10.489, 5.182, 19.037], [3.173, 5.479, 18.971], [1.668, 7.849, 22.208], [3.355, 0.491, 18.778], [2.431, 4.897, 14.63], [8.669, 4.077, 20.822], [6.46, 8.038, 15.531], [2.746, 5.999, 16.45], [9.02, 2.193, 15.088], [7.15, 10.501, 12.468], [5.176, 1.351, 20.627], [8.668, 6.604, 20.621], [3.415, 8.998, 22.638], [7.052, 2.511, 18.492], [0.11, 6.385, 17.05], [2.039, 8.498, 17.586], [4.588, 7.135, 15.989], [1.668, 2.603, 22.212], [8.997, 6.612, 18.51], [5.168, 7.851, 22.211], [0.704, 4.293, 15.267], [6.754, 10.483, 18.859], [10.42, 5.188, 21.105], [3.419, 6.555, 22.58], [1.673, 6.599, 20.622], [10.417, 8.999, 22.635], [3.418, 10.436, 21.11], [0.077, 9.17, 17.393], [6.918, 6.558, 22.579], [6.919, 9.0, 22.636], [8.669, 1.356, 20.627], [1.392, 1.581, 18.479], [1.67, 4.07, 20.818], [5.261, 5.562, 16.861], [3.42, 3.749, 22.635], [3.419, 5.188, 21.105], [8.668, 7.854, 22.206], [5.17, 2.604, 22.209], [3.421, 1.307, 22.579], [5.234, 1.436, 18.517], [1.664, 1.35, 20.63], [4.765, 8.646, 17.325], [3.888, 4.824, 10.724], [6.919, 10.442, 21.112], [0.073, 4.252, 17.096], [10.378, 10.612, 18.914], [3.804, 6.579, 14.083], [8.669, 2.604, 22.213], [4.726, 0.921, 16.547], [10.071, 2.496, 18.027], [6.923, 1.309, 22.587], [1.471, 0.399, 16.872], [4.058, 1.013, 13.38], [1.625, 6.706, 18.472], [6.904, 8.578, 12.963], [6.837, 9.275, 17.181], [1.73, 4.752, 12.8], [3.48, 4.443, 17.438], [4.757, 3.302, 18.091], [7.52, 1.983, 12.778], [8.523, 4.666, 16.672], [8.584, 1.274, 18.55], [8.151, 3.768, 15.091], [6.495, 3.292, 15.713]]}, "run_times": ["melt and quench of 2 cells with the learned potential PET-MAD, 64 runs (154 atoms): 1,962 to 5,348 s each on 4 vCPUs (AMD EPYC, Intel Xeon).", "r²SCAN relaxation, 128 runs (154 atoms): 89 to 797 s each on 16 vCPUs (AMD EPYC, Intel Xeon).", "HSE06 single point, 4 runs (154 atoms): 390 to 873 s each on 16 vCPUs (AMD EPYC, Intel Xeon)."]}